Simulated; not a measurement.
{"formula": "RuGa3", "space_group": "P4_2/mnm", "property": "band gap", "method": {"name": "HSE06, without phonons or spin–orbit coupling, but for the values that name the coupling", "program": "dft", "known_error": "In our tests on 13 compounds of Ru, Rh or Os without moments, to which it gave under 2.3 eV, HSE06's gap was always wider than the measured one, by 0.35 eV on average."}, "notes": ["HSE06's band edges were sought on its k-mesh, at points where the ground state's bands lie at or near their edges, and where its own levels pointed to a narrower gap. So a place that symmetry doesn't fix is usually taken from those bands, and is only rough.", "Coordinates of k are in the reciprocal axes of the conventional cell."], "values": {"band_gap_eV": 0.8, "gap_type": "indirect", "valence_top_at": "near k = (0.43, 0.43, 0.5)", "conduction_bottom_at": "near k = (0.01, 0.01, 0.38)", "least_direct_gap_eV": 1.23, "least_direct_gap_at": "near k = (0.43, 0.43, 0.5)", "band_gap_with_spin_orbit_eV": 0.8}, "structure": {"cell": {"a": 6.46, "c": 6.728}, "sites": [["Ru", "4f", 0.1598, 0.1598, 0], ["Ga", "4c", 0, 0.5, 0], ["Ga", "8j", 0.3455, 0.3455, 0.2655]], "relaxed_in": "r²SCAN", "starting_structure": "a measured one from the Crystallography Open Database"}, "ground_state": {"method": "r²SCAN", "program": "dft", "energy_above_hull_meV_per_atom": 0, "band_gap_eV": 0.58, "magnetic_order": "none"}, "notes_on_the_results": {"notes": ["Spin–orbit coupling doesn't change the gap in r²SCAN on this structure, and so is taken not to change HSE06's."]}, "run_times": {"this_property": ["HSE06 single point with band energies (16 atoms, 54 k-points, bands at 5 k-points): 2.2 min on 16 vCPUs (Intel Xeon).", "r²SCAN+SOC single point with band energies (16 atoms, 54 k-points, with a search for the band edges): 6.1 min on 16 vCPUs (AMD EPYC).", "Together these used 2.2 vCPU-hours.", "Of these, the runs added for a study of the band edges with spin–orbit coupling used 97 vCPU-minutes."]}}